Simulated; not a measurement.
{"formula": "Mg5Ag3", "space_group": "I4/mmm", "property": "plasma frequency and Fermi velocity", "method": {"name": "r²SCAN", "program": "The DFT code and BoltzTraP2 26.3.1", "known_error": "In our tests on 28 metals, its plasma frequencies missed the measured ones by 13% in the median and were mostly too high, most of all in the magnets Fe and FeSn, at 1.7 and 2.6 times the measured."}, "notes": ["BoltzTraP2 interpolated the bands from 2208 irreducible k-points. The sums over the Fermi surface are at 300 K, without spin–orbit coupling. The plasma frequency is Drude's, unscreened. All electrons are taken to have one mean free path λ, which isn't calculated. Correlations that make electrons heavier are left out."], "values": {"plasma_frequency_eV": 7.27, "rms_fermi_velocity_1e5_m_per_s": 12.0, "resistivity_times_mean_free_path_1e-16_ohm_m2": 11.6, "lowest_plasma_frequency_eV": 6.64, "highest_plasma_frequency_eV": 7.57, "resistivity_times_mean_free_path_along_best_axis_1e-16_ohm_m2": 10.8, "resistivity_times_mean_free_path_along_worst_axis_1e-16_ohm_m2": 13.3}, "structure": {"cell": {"a": 4.709, "c": 13.597}, "sites": [["Mg", "2a", 0, 0, 0], ["Mg", "8g", 0, 0.5, 0.132], ["Ag", "2b", 0, 0, 0.5], ["Ag", "4e", 0, 0, 0.2469]], "relaxed_in": "r²SCAN", "starting_structure": "a calculated one from the Alexandria database"}, "ground_state": {"method": "r²SCAN", "program": "dft", "energy_above_hull_meV_per_atom": 21, "magnetic_order": "none"}, "notes_on_the_results": {"notes": ["The plasma frequency is 7.57 eV in the ab plane and 6.64 along c, with a root mean square of 7.27. On their own k-mesh, these sums have 0.26 states per eV and atom at the Fermi level.", "The resistivity times λ is 10.8 × 10⁻¹⁶ Ω m² in the ab plane and 13.3 along c, with a harmonic mean of 11.6.", "The remaining notes are on the crystal's structure and ground state.", "The crystal's relaxation began in space group Fmmm with 8 atoms in the primitive cell, and ended within 0.03 Å of the higher symmetry of space group I4/mmm."]}, "run_times": {"this_property": ["r²SCAN single point with band energies, 2 runs (8 atoms, 288 k-points): 13 s (bands at 60 k-points) and 16 s (bands at 153 k-points) on 4 vCPUs (AMD EPYC).", "r²SCAN single point with band energies, 8 runs (8 atoms, 288 k-points): from 7 s (bands at 320 k-points) to 14 s (bands at 1,104 k-points) on 16 vCPUs (AMD EPYC), summing to 80 s.", "BoltzTraP2, band interpolation and Boltzmann transport, 5 runs (8 atoms, 6 bands): from 9 s (60 irreducible k-points) to 44 s (2,208 irreducible k-points) on 4 vCPUs (AMD EPYC), summing to 90 s.", "Together these used 29 vCPU-minutes."]}}